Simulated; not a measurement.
{"formula": "MgCoRhSn", "space_group": "F-43m", "property": "magnetic ground state among collinear orders", "method": {"name": "r²SCAN", "program": "dft", "known_error": "On metals of V to Ni other than oxides and halides in our tests, it told rightly whether a magnet has a net moment or is an antiferromagnet in 82 of 96, made strong magnets' net moments 14% too large on average, and gave moments to 13 of 22 that have no magnetic order. Its competing phases and elements may have used any of our builds. Put on one zero, their energies agreed within 0.13 meV per atom in nine of ten, but about one magnetic run in fifty ended in another state."}, "notes": ["The moments are spins alone, and a site's is that within a sphere whose radius is about 0.4 of its atom's shortest bond.", "The values with spin–orbit coupling rest on a further run, with no atom moved and the spins started along c. All the others leave it out.", "r²SCAN puts the magnetic metals Cr, Fe and Co too low in energy beside many of their compounds, so one that has been made can seem unstable, most of all where that element is among its competing phases.", "Plain r²SCAN's moments in the antiferromagnetic metals that we tested were about right where the measured ones are large, but 1 to 2 μB too high where those are about 2 μB or less. Plain r²SCAN also gives moments, small or large, to many metals that have no magnetic order."], "caution": "Some of these results are doubtful; see the notes after them.", "values": {"magnetic_order": "antiferromagnetic", "kind_of_order_is_decided_in_this_method": true, "net_moment_μB_per_formula_unit": 0.0, "site_moments_μB": {"Co": [1.42, -1.42]}, "with_spin_orbit": {"sizes_of_spin_moments_μB": {"Co": 1.43}}, "without_it_on_the_same_k_points": {"sizes_of_spin_moments_μB": {"Co": 1.43}}, "list_of_orders": [{"order": "the ground state's order (spins opposed in 2/3 of the Co–Co pairs at 4.41 Å and 1/3 at 6.23 Å)", "energy_meV_per_magnetic_atom": -91}, {"order": "spins opposed in 2/3 of the Co–Co pairs at 4.41 Å and none at 6.23 Å", "energy_meV_per_magnetic_atom": -90}, {"order": "parallel spins", "energy_meV_per_magnetic_atom": 0}, {"order": "spins opposed in half of the Co–Co pairs at 4.41 Å and all at 6.23 Å", "energy_meV_per_magnetic_atom": 11.6}]}, "structure": {"cell": {"a": 6.231}, "sites": [["Mg", "4a", 0, 0, 0], ["Co", "4c", 0.25, 0.25, 0.25], ["Rh", "4d", 0.75, 0.75, 0.75], ["Sn", "4b", 0.5, 0.5, 0.5]], "relaxed_in": "r²SCAN", "starting_structure": "a calculated one from the Open Quantum Materials Database"}, "ground_state": {"method": "r²SCAN", "program": "dft", "energy_above_hull_meV_per_atom": 60}, "notes_on_the_results": {"notes": ["By their coarse meshes of k-points, the list's energies can be several meV off.", "Spins are opposed in 2/3 of the Co–Co pairs at 4.41 Å and in 1/3 at 6.23 Å.", "This is the lowest state found from five collinear starts. The list's distances and energies, per Co, are from rougher runs with fewer k-points, on the structure relaxed from parallel spins. With the two compared states relaxed and with the full k-points, this state lies 97 meV per Co below parallel spins. The list leaves out the state without moments, which lies at +169.", "In its magnetic order, a distortion strains the crystal by up to 1.4%, which is averaged out in the structure that is given."]}}